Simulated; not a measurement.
{"formula": "C8H14N4O4", "space_group": "P-1", "property": "effective masses", "method": {"name": "r²SCAN+rVV10 without spin–orbit coupling or phonons, as the bare bands' conductivity masses, averaged over each edge's carriers at 300 K", "program": "The DFT code and BoltzTraP2 26.3.1"}, "notes": ["A carrier's mass is the harmonic mean over directions.", "The distance to the next band is the least at one k-point, among the states within 0.1 eV of the edge.", "A density-of-states mass gives the effective density of states at 300 K, and can lie under the conductivity mass where a band isn't parabolic.", "Values are capped at 50 mₑ. A heavier mass is only rough, and the interpolation's noise can make it far too light.", "Coordinates of k are in the reciprocal axes of the conventional cell.", "The remaining notes are on the crystal's structure and ground state.", "In a crystal of molecules, the gap in r²SCAN+rVV10 was typically 35 to 45% narrower than by G₀W₀ in our tests."], "values": {"electron_mass_mₑ": 5.0, "electron_masses_by_direction_mₑ": {"at 4° from c": 2.4, "at 9° from a": 6.7, "normal to the ac plane": 44}, "electron_density_of_states_mass_mₑ": 5.2, "effective_density_of_conduction_states_at_300_K_per_cm3": 2.9e+20, "conduction_bottom_at": "zone-boundary point k = (0, 0, 0.5)", "distance_to_the_next_conduction_band_eV": 0.25, "hole_mass_mₑ": 29, "hole_masses_by_direction_mₑ": {"at 2° from c": 13, "at 3° from [1−10]": 41, "at 20° from [110]": "over 50"}, "hole_density_of_states_mass_mₑ": 15, "effective_density_of_valence_states_at_300_K_per_cm3": 1.4e+21, "valence_top_at": "zone-boundary point k = (0.5, 0, 0)", "distance_to_the_next_valence_band_eV": 0.26}, "structure": {"cell": {"a": 8.217, "b": 8.372, "c": 8.082, "alpha": 103.9, "beta": 102.98, "gamma": 94.11}, "sites": [["C", "2i", 0.0114, 0.4954, 0.2761], ["C", "2i", 0.1033, 0.4017, 0.8141], ["C", "2i", 0.1562, 0.1495, 0.4081], ["C", "2i", 0.2891, 0.2722, 0.5045], ["C", "2i", 0.3262, 0.0387, 0.5923], ["C", "2i", 0.3766, 0.908, 0.6737], ["C", "2i", 0.3896, 0.1496, 0.1082], ["C", "2i", 0.3968, 0.2026, 0.6208], ["H", "2i", 0.0617, 0.5984, 0.6876], ["H", "2i", 0.0466, 0.1524, 0.3067], ["H", "2i", 0.0794, 0.4311, 0.1832], ["H", "2i", 0.1035, 0.5742, 0.3906], ["H", "2i", 0.1035, 0.8996, 0.4075], ["H", "2i", 0.1343, 0.7642, 0.1363], ["H", "2i", 0.1742, 0.1513, 0.9213], ["H", "2i", 0.1977, 0.9665, -0.0042], ["H", "2i", 0.2382, 0.6666, 0.0124], ["H", "2i", 0.3049, 0.3977, 0.4925], ["H", "2i", 0.3922, 0.3676, 0.0425], ["H", "2i", 0.3994, 0.9377, 0.1841], ["H", "2i", 0.4247, 0.6578, 0.802], ["H", "2i", 0.5124, 0.264, 0.7153], ["O", "2i", 0.0494, 0.2501, 0.7909], ["O", "2i", 0.2269, 0.7789, 0.0809], ["O", "2i", 0.245, 0.4706, 0.9132], ["O", "2i", 0.2897, 0.7723, 0.639], ["N", "2i", 0.18, 1.0103, 0.4619], ["N", "2i", 0.239, 0.0863, 0.0031], ["N", "2i", 0.4587, 0.2999, 0.1183], ["N", "2i", 0.469, 0.0509, 0.2038]], "relaxed_in": "r²SCAN+rVV10", "starting_structure": "a measured one from the Crystallography Open Database"}, "ground_state": {"method": "r²SCAN+rVV10", "program": "dft", "energy_above_hull_meV_per_atom": 114, "magnetic_order": "none"}, "notes_on_the_results": {"notes": ["Holes, whose edge lies at the zone-boundary point k = (0.5, 0, 0): 13.2 mₑ at 2° from c, 41.3 at 3° from [1−10] and 660 at 20° from [110], with a harmonic mean of 29.5. Their density-of-states mass, with all bands and valleys, is 14.8 mₑ. At the edge's own wavevector, the next band lies 0.48 eV lower. Among the states within 0.1 eV of the edge, that vertical distance falls to about 0.26 eV.", "The remaining notes are on the crystal's structure and ground state.", "Its volume ends 8% smaller than in the measured structure from which it began. The calculation leaves out thermal and zero-point expansion."], "on_the_method": {"known_error": "We have no test on crystals of molecules or on bands as narrow as its electrons' and holes', whose masses depend strongly on the functional, and whose real carriers often hop as small polarons."}}, "run_times": {"this_property": ["r²SCAN+rVV10 single point with band energies, 4 runs (60 atoms, 18 k-points): from 9 s (bands at 61 k-points) to 49 s (bands at 300 k-points) on 16 vCPUs, summing to 2.0 min.", "BoltzTraP2, band interpolation and Boltzmann transport (60 atoms, 4 bands, 321 irreducible k-points): 3 s on 4 vCPUs (AMD EPYC).", "Together these used 32 vCPU-minutes."]}}